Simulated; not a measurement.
{"formula": "PuBrCl2", "space_group": "Cc", "property": "Bader charges", "method": {"name": "r²SCAN+U (U = 1 eV on Pu), with Bader's analysis of the density", "program": "our DFT code", "known_error": "In our tests on over 100 crystals, our DFT code's and VASP's mean charges of an element differed by 0.01 e in the median, and by about 0.3 e at most, in perchlorates, where our DFT code's match a calculation with all the electrons."}, "notes": ["A Bader charge is not an oxidation state: in a salt it's usually smaller, and in an alloy it also counts how the atoms share the space.", "Our own script averages the atoms' charges, and gives any maximum of the density on a bond between two like atoms of a non-metal or metalloid to those atoms.", "The values leave out spin–orbit coupling.", "The remaining notes are on the crystal's structure and ground state.", "With spin–orbit coupling a gap in r²SCAN+U is usually too narrow, so it needn't be nearer the real one than the gap without.", "r²SCAN+U can choose the wrong magnetic order, or give one to a crystal that really has none."], "caution": "The crystal's structure or ground state is in some doubt; see the notes after the results.", "structure": {"cell": {"a": 6.891, "b": 11.918, "c": 7.293, "beta": 111.99}, "sites": [["Pu", "4a", 0, 0.0927, 0], ["Br", "4a", 0.2519, 0.0797, 0.76], ["Cl", "4a", 0.2537, 0.2505, 0.2488], ["Cl", "4a", 0.2789, 0.4281, 0.739]], "relaxed_in": "r²SCAN+U (U = 1 eV on Pu)", "starting_structure": "a calculated one from the Alexandria database"}, "values": {"mean_charges_e": {"Pu": 2.04, "Br": -0.64, "Cl": -0.7}, "mean_basin_volumes_Å3": {"Pu": 21.0, "Br": 41.5, "Cl": 35.9}}, "ground_state": {"method": "r²SCAN+U", "program": "our DFT code", "energy_above_hull_meV_per_atom": 52, "magnetic_order": "ferromagnetic"}, "notes_on_the_results": {"notes": ["The basins leave out 3% of the cell, where the density is under 0.001 electrons per bohr³.", "The remaining notes are on the crystal's structure and ground state.", "The ground state's moments on plutonium are the spins alone, without the orbital moments that spin–orbit coupling brings. The real moments on plutonium, and their order, may be quite different, or they may vanish."]}, "run_times": {"this_property": ["Our DFT code, r²SCAN+U single point with Bader charges (8 atoms, 192 k-points, spin-polarised): 57 s on 16 vCPUs (Intel Xeon)."]}}